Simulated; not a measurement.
{"formula": "Ba5SnTe6", "space_group": "C2/m", "property": "band gap under pressure", "method": {"name": "r²SCAN+rVV10, from cells of slightly less and more volume with the shape and atoms relaxed, at 0 K", "program": "dft", "known_error": "In our tests of r²SCAN on nine mostly stiff crystals without moments, the gap's dE/d ln V was on average 1.0 eV from the measured one and its dE/dP 7 meV per GPa, though a soft crystal's error per GPa can be many times that."}, "notes": ["The slopes leave out spin–orbit coupling, which can change them.", "The remaining notes are on the crystal's structure and ground state.", "The gap in r²SCAN+rVV10 is typically 20 to 30% too narrow, by our tests.", "With spin–orbit coupling a gap in r²SCAN+rVV10 is usually too narrow, so it needn't be nearer the real one than the gap without."], "values": {"gap_slope_with_pressure_meV_per_GPa": -93.3, "gap_slope_with_log_volume_eV": 3.15, "least_direct_gap_slope_with_log_volume_eV": 3.01, "hydrostatic_bulk_modulus_GPa": 33.8}, "structure": {"cell": {"a": 8.472, "b": 14.67, "c": 8.472, "beta": 109.51}, "sites": [["Ba", "2a", 0, 0, 0], ["Ba", "4g", 0, 0.3315, 0], ["Ba", "4h", 0, 0.1661, 0.5], ["Sn", "2d", 0, 0.5, 0.5], ["Te", "4i", 0.2618, 0, 0.7429], ["Te", "8j", 0.2403, 0.34, 0.7414]], "relaxed_in": "r²SCAN+rVV10", "starting_structure": "a calculated one from the Alexandria database"}, "ground_state": {"method": "r²SCAN+rVV10", "program": "dft", "energy_above_hull_meV_per_atom": 37, "band_gap_eV": 1.96, "band_gap_with_spin_orbit_eV": 1.83, "magnetic_order": "none"}, "notes_on_the_results": {"notes": ["With 2% less and more volume (steps of 0.02 in ln V), and the shape and atoms relaxed, the pressure changes by +0.70 and −0.65 GPa, which is a bulk modulus of 33.8 GPa. Each 1% of volume changes a by 0.34%, b by 0.34% and c by 0.33%, and the angles too.", "The r²SCAN+rVV10 gap changes by −65 meV when squeezed and by +61 meV when stretched, so dE/d ln V is 3.15 eV and dE/dP is −93.3 meV per GPa.", "The least direct gap changes by −62 meV when squeezed and by +58 meV when stretched, so its dE/d ln V is 3.01 eV and its dE/dP is −89.1 meV per GPa."]}, "run_times": {"this_property": ["r²SCAN+rVV10 relaxation in a fixed cell, 7 runs (12 atoms, 84 k-points): from 14 s (1 step) to 42 s (3 steps) on 16 vCPUs (AMD EPYC), summing to 3.1 min.", "r²SCAN+rVV10 single point with band energies, 3 runs (12 atoms, 3×3×3 k-mesh, bands at 31 k-points): 10 to 13 s each on 16 vCPUs (AMD EPYC), summing to 33 s.", "Together these used 58 vCPU-minutes."]}}